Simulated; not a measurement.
{"formula": "CoO", "space_group": "R-3m", "property": "band gap", "method": {"name": "HSE06, without phonons or spin–orbit coupling", "program": "dft", "known_error": "In our tests on 44 magnetic insulators of 3d metals, HSE06 missed the measured gap, mostly an edge of absorption, by 0.7 eV on average, and was usually too wide."}, "notes": ["Whether the gap is direct is judged in the zone of the magnetic cell, which is twice as large as the crystal's primitive cell and folds its bands.", "Excitations within a partly filled d shell can absorb light far below this gap.", "The remaining notes are on the crystal's structure and ground state.", "r²SCAN+U can choose the wrong magnetic order, or give one to a crystal that really has none.", "With a U, an order of the d orbitals can distort a crystal far more than it really does."], "caution": "The crystal's structure or ground state is in some doubt; see the notes after the results.", "values": {"band_gap_eV": 3.48, "gap_type": "indirect", "least_direct_gap_eV": 4.24, "sizes_of_the_largest_moments_within_atomic_spheres_μB": {"Co": 2.61}}, "measured": ["Measured on CoO (NaCl type): ordered moment 3.8 μB (for Co, low temperature, type 2 structure, moment 11.5 deg from [001], neutron diffraction).", "Measured on CoO (Fm-3m): ordered moment 3.8 μB (for Co, bulk).", "Measured on CoO (rock salt, Fm-3m): ordered moment 3.8 μB (for Co)."], "structure": {"cell": {"a": 3.025, "c": 7.321}, "sites": [["Co", "3a", 0, 0, 0], ["O", "3b", 0, 0, 0.5]], "relaxed_in": "r²SCAN+U (U = 2.3 eV on Co)", "starting_structure": "a measured one from the Crystallography Open Database"}, "ground_state": {"method": "r²SCAN+U", "program": "dft", "energy_above_hull_meV_per_atom": 0, "band_gap_eV": 2.67, "magnetic_order": "antiferromagnetic"}, "notes_on_the_results": {"notes": ["The remaining notes are on the crystal's structure and ground state.", "The crystal's structure is within 0.1 Å of space group Fm-3m.", "The crystal's relaxation began in space group Fm-3m with 2 atoms in the primitive cell, and didn't keep that symmetry.", "The lowest calculated mixture of competing phases rests on the fitted energy of Co, with which that metal's compounds are usually off by 0.1 eV for each of its atoms, and seldom by over 0.3. Alloys and other metal-rich compounds of Co are left out in r²SCAN+U, and one of them might lower the mixture."]}, "run_times": {"this_property": ["HSE06 single point (4 atoms, 200 k-points, spin-polarised): 9 s on 16 vCPUs (AMD EPYC)."]}}